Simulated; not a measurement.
{"formula": "Nb3Fe8In", "space_group": "P3m1", "property": "Bader charges", "method": {"name": "r²SCAN, with Bader's analysis of the density", "program": "our DFT code", "known_error": "In our tests on over 100 crystals, our DFT code's and VASP's mean charges of an element differed by 0.01 e in the median, and by about 0.3 e at most, in perchlorates, where our DFT code's match a calculation with all the electrons."}, "notes": ["Sites are numbered by element in the order of the structure's list, and are given only where an element's atoms differ by 0.05 e or more.", "A Bader charge is not an oxidation state: in a salt it's usually smaller, and in an alloy it also counts how the atoms share the space.", "Our own script averages the atoms' charges, and gives any maximum of the density on a bond between two like atoms of a non-metal or metalloid to those atoms.", "Electrons between the atoms, as in an electride, count as an atom's unless the density has a maximum there.", "The remaining notes are on the crystal's structure and ground state.", "r²SCAN puts the magnetic metals Cr, Fe and Co too low in energy beside many of their compounds, so one that has been made can seem unstable, most of all where that element is among its competing phases.", "r²SCAN can give a metal moments that are too large, or that the real one lacks, and can choose the wrong order."], "structure": {"cell": {"a": 4.903, "c": 7.975}, "sites": [["Nb", "1a", 0, 0, 0], ["Nb", "1a", 0, 0, 0.3797], ["Nb", "1b", "1/3", "2/3", 0.4935], ["Fe", "1c", "2/3", "1/3", 0.4366], ["Fe", "1c", "2/3", "1/3", 0.9362], ["Fe", "3d", 0.498, 0.502, 0.19], ["Fe", "3d", 0.8347, 0.1653, 0.6838], ["In", "1b", "1/3", "2/3", 0.8741]], "relaxed_in": "r²SCAN", "starting_structure": "a calculated one from the Alexandria database"}, "values": {"mean_charges_e": {"Nb": 0.88, "Fe": -0.34, "In": 0.09}, "charges_of_unlike_sites_e": {"Fe1": -0.38, "Fe2": -0.29, "Fe3": -0.38, "Fe4": -0.31}, "mean_basin_volumes_Å3": {"Nb": 15.1, "Fe": 13.0, "In": 17.1}}, "ground_state": {"method": "r²SCAN", "program": "our DFT code", "energy_above_hull_meV_per_atom": 25, "magnetic_order": "ferrimagnetic"}, "run_times": {"this_property": ["Our DFT code, r²SCAN single point with Bader charges (12 atoms, 800 k-points, spin-polarised): 74 s on 16 vCPUs (AMD EPYC)."]}}